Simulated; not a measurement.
{"formula": "V5P3", "space_group": "P6_3/mcm", "property": "plasma frequency and Fermi velocity", "method": {"name": "r²SCAN", "program": "The DFT code and BoltzTraP2 26.3.1", "known_error": "In our tests on 28 metals, its plasma frequencies missed the measured ones by 13% in the median and were mostly too high, most of all in the magnets Fe and FeSn, at 1.7 and 2.6 times the measured."}, "notes": ["BoltzTraP2 interpolated the bands from 3260 irreducible k-points. The sums over the Fermi surface are at 300 K, without spin–orbit coupling, averaged over magnetic domains. The plasma frequency is Drude's, unscreened. All electrons are taken to have one mean free path λ, which isn't calculated. Correlations that make electrons heavier are left out.", "These are the figures of the magnetic order that is given, and can change much with that order."], "caution": "The crystal's structure or ground state is in some doubt; see the notes after the results.", "structure": {"cell": {"a": 6.923, "c": 4.787}, "sites": [["V", "4d", "1/3", "2/3", 0], ["V", "6g", 0.2551, 0, 0.25], ["P", "6g", 0.6139, 0, 0.25]], "relaxed_in": "r²SCAN", "starting_structure": "a calculated one from the Materials Project"}, "values": {"plasma_frequency_eV": 2.58, "rms_fermi_velocity_1e5_m_per_s": 2.0, "resistivity_times_mean_free_path_1e-16_ohm_m2": 16.8, "lowest_plasma_frequency_eV": 2.39, "highest_plasma_frequency_eV": 2.92, "resistivity_times_mean_free_path_along_best_axis_1e-16_ohm_m2": 14.2, "resistivity_times_mean_free_path_along_worst_axis_1e-16_ohm_m2": 18.4, "spin_polarisation_of_current_percent": -4}, "ground_state": {"method": "r²SCAN", "program": "dft", "energy_above_hull_meV_per_atom": 63, "magnetic_order": "ferrimagnetic", "kind_of_order_is_decided_in_this_method": false}, "notes_on_the_results": {"notes": ["The plasma frequency is 2.39 eV in the ab plane and 2.92 along c, with a root mean square of 2.58.", "The resistivity times λ is 18.4 × 10⁻¹⁶ Ω m² in the ab plane and 14.2 along c, with a harmonic mean of 16.8.", "The mean plasma frequency is 1.79 eV for the majority spin and 1.85 eV for the minority spin, which add in squares. In these sums the two spins have 0.40 and 0.39 states per eV and atom, with root-mean-square velocities of 1.95 and 2.05 × 10⁵ m/s. With one relaxation time, the current's spin polarisation is 4%, in favour of the minority spin.", "The remaining notes are on the crystal's structure and ground state.", "The magnetic order is undecided, since the lowest states are too close to rank with confidence. DFT often gives a metal weak moments that the real one lacks, so this one's may not be real."]}, "run_times": {"this_property": ["r²SCAN single point with band energies, 15 runs (16 atoms, 704 k-points, spin-polarised): from 84 s (bands at 184 k-points) to 2.3 min (bands at 544 k-points) on 16 vCPUs (AMD EPYC), summing to 27 min.", "BoltzTraP2, band interpolation and Boltzmann transport, 4 runs (16 atoms, 25 bands): from 7 s (79 irreducible k-points) to 21 s (1,199 irreducible k-points) on 4 vCPUs (Intel Xeon), summing to 50 s.", "BoltzTraP2, band interpolation and Boltzmann transport (16 atoms, 25 bands, 3,260 irreducible k-points): 51 s on 32 vCPUs (AMD EPYC).", "Together these used 7.7 vCPU-hours."]}}